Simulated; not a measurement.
{"formula": "C4H12Cl2PdS2", "space_group": "P2_1/c", "property": "relaxed structure and formation energy", "method": {"name": "r²SCAN+rVV10", "program": "dft", "known_error": "On molecular and organic crystals with hydrogen in our tests, none with a Hubbard U, it put 14 formation energies 0.1 eV per atom below their measured enthalpies, and made volumes 5% too small, on average. Its competing phases and elements may have used any of our builds. Put on one zero, their energies agreed within 0.13 meV per atom in nine of ten, but about one magnetic run in fifty ended in another state."}, "notes": ["The hull is built from a list of measured and predicted phases of these elements, in the same method. Most of those were relaxed by a learned potential and then loosely by DFT, which in a few left the potential's cell as it was.", "In our tests the cohesive energies of 22 transition metals missed by 0.4 eV per atom on average, and a compound carries its elements' errors in proportion.", "The formation energy leaves out zero-point energy, which matters with so much hydrogen.", "The cohesive energy is relative to free atoms, and not to free molecules.", "The groups are judged by their atoms' distances, and leave out bonds to metals.", "A label such as C1 counts that element's sites, in the structure's order.", "Our list of phases has no other structure of this formula, so none was compared.", "In a crystal of molecules, the gap in r²SCAN+rVV10 was typically 35 to 45% narrower than by G₀W₀ in our tests."], "structure": {"cell": {"a": 8.326, "b": 5.886, "c": 11.051, "beta": 120.11}, "sites": [["Pd", "2a", 0, 0, 0], ["C", "4e", 0.2123, 0.0515, 0.6846], ["C", "4e", 0.3079, 0.0602, 0.3435], ["H", "4e", 0.1025, 0.5627, 0.1128], ["H", "4e", 0.2636, 0.5973, 0.8697], ["H", "4e", 0.2923, 0.5302, 0.2863], ["H", "4e", 0.3012, 0.1003, 0.6429], ["H", "4e", 0.3675, 0.1752, 0.433], ["H", "4e", 0.4051, 0.0269, 0.307], ["S", "4e", 0.1048, 0.1997, 0.2082], ["Cl", "4e", 0.2995, 0.5486, 0.5422]], "relaxed_in": "r²SCAN+rVV10", "before_relaxation": {"source": "a measured one from the Crystallography Open Database", "space_group": "P2_1/c", "cell": {"a": 8.357, "b": 5.94, "c": 11.13, "beta": 119.78}, "sites": [["Pd", "2a", 0, 0, 0], ["C", "4e", 0.2159, 0.0587, 0.6835], ["C", "4e", 0.3063, 0.0546, 0.3378], ["H", "4e", 0.13, 0.537, 0.122], ["H", "4e", 0.274, 0.572, 0.86], ["H", "4e", 0.278, 0.512, 0.266], ["H", "4e", 0.291, 0.1, 0.649], ["H", "4e", 0.357, 0.143, 0.415], ["H", "4e", 0.387, 0.03, 0.31], ["S", "4e", 0.1067, 0.1969, 0.2057], ["Cl", "4e", 0.2926, 0.5446, 0.535]]}}, "values": {"formation_energy_eV_per_atom": -0.3, "energy_above_hull_meV_per_atom": 23, "cohesive_energy_eV_per_atom": 3.73, "band_gap_eV": 2.34, "gap_is_direct": false, "least_direct_gap_eV": 2.38, "density_g_per_cm3": 2.14, "volume_Å3_per_atom": 11.15, "magnetic_order": "none", "covalent_groups_of_non_metals_per_formula_unit": {"C2H6S": 2}, "dimensions_of_bonding": 0, "is_polar": false, "nearest_neighbours_Å": {"C–H": 1.09, "C–S": 1.8, "Pd–Cl": 2.31}, "neighbours": {"Pd": "2 Cl at 2.31 Å and 2 S at 2.33 Å [PdCl₂S₂ square]", "C1 and C2": "3 H at 1.09 Å and 1 S at 1.80 Å", "H1, H2, H3, H4, H5 and H6": "1 C at 1.09 Å", "S": "2 C at 1.80 Å (99° apart) and 1 Pd at 2.33 Å", "Cl": "1 Pd at 2.31 Å"}, "lowest_mixture_of_other_formulas": [{"formula": "CH4", "space_group": "I-43m", "share_of_atoms": 0.595, "formation_energy_eV_per_atom": -0.258, "structure_is_from": "the Materials Project"}, {"formula": "HCl", "space_group": "Cmc2_1", "share_of_atoms": 0.191, "formation_energy_eV_per_atom": -0.632, "structure_is_from": "the Materials Project"}, {"formula": "PdS2", "space_group": "Pbca", "share_of_atoms": 0.143, "formation_energy_eV_per_atom": -0.343, "structure_is_from": "the Materials Project"}, {"formula": "C", "share_of_atoms": 0.071}], "energy_above_that_mixture_meV_per_atom": 23}, "measured": ["Measured at 98 K: a = 8.357 Å, b = 5.940 Å, c = 11.130 Å and β = 119.78° (Hejl et al., Chemical Communications, 2002; COD 7114270). The relaxed volume is 2.3% smaller. In the measured cell, the relaxed fractional coordinates put every atom but H within 0.08 Å of its measured place, and every H within 0.26 Å. A measured place of H is often rough, above all where it was found with X-rays, which hardly see H and put it too near the atom that it is bonded to.", "Measured: volume 11.42 Å³/atom (98 K, diffraction)."], "notes_on_the_results": {"notes": ["DFT reaches this structure both by itself and after a learned potential has taken the relaxation's first steps. No distortion of lower symmetry was looked for, except any that an order of spins or orbitals brings, so the crystal may be unstable against one.", "The strongest bonds, judged by their lengths, form separate PdC₄H₁₂S₂Cl₂ groups, and the shortest contact between those is H–H at 2.33 Å. Between atoms other than H it is C–C at 3.41 Å.", "The formation energy is relative to fcc Pd (ferromagnetic in r²SCAN+rVV10, unlike the real metal; the moments lower that metal by about 10 meV per Pd atom), graphite, H₂ molecules, orthorhombic S₈ and Cl₂ molecules.", "No moments survive from a start with parallel spins.", "The band gap is indirect, from the zone-boundary point k = (0.5, 0, 0) to Γ. The least direct gap lies at Γ. Here k is in the reciprocal axes of the conventional cell."]}, "run_times": {"relaxation_and_ground_state": ["The learned potential PET-MAD, first guess at the structure, which DFT may not use (42 atoms): 13 s on 4 vCPUs (Intel Xeon).", "r²SCAN+rVV10 single point, 2 runs (42 atoms, 24 k-points, spin-polarised): 9 s each on 16 vCPUs (AMD EPYC).", "r²SCAN+rVV10 relaxation, 4 runs (42 atoms): from 13 s (80 k-points, 2 steps) to 22 s (24 k-points, 11 steps) on 16 vCPUs (AMD EPYC), summing to 68 s.", "r²SCAN+rVV10 single point with band energies, 2 runs (42 atoms, 24 k-points): 8 s (bands at 27 k-points) and 11 s (bands at 62 k-points) on 16 vCPUs (AMD EPYC).", "Together these used 29 vCPU-minutes."]}}